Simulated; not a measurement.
{"formula": "YRhAgIn", "space_group": "F-43m", "property": "plasma frequency and Fermi velocity", "method": {"name": "r²SCAN", "program": "The DFT code and BoltzTraP2 26.3.1", "known_error": "In our tests on 28 metals, its plasma frequencies missed the measured ones by 13% in the median and were mostly too high, most of all in the magnets Fe and FeSn, at 1.7 and 2.6 times the measured."}, "notes": ["BoltzTraP2 interpolated the bands from 104 irreducible k-points. The sums over the Fermi surface are at 300 K, without spin–orbit coupling. The plasma frequency is Drude's, unscreened. All electrons are taken to have one mean free path λ, which isn't calculated. Correlations that make electrons heavier are left out."], "values": {"plasma_frequency_eV": 5.41, "rms_fermi_velocity_1e5_m_per_s": 6.24, "resistivity_times_mean_free_path_1e-16_ohm_m2": 10.7}, "structure": {"cell": {"a": 6.787}, "sites": [["Y", "4a", 0, 0, 0], ["Rh", "4c", 0.25, 0.25, 0.25], ["Ag", "4d", 0.75, 0.75, 0.75], ["In", "4b", 0.5, 0.5, 0.5]], "relaxed_in": "r²SCAN", "starting_structure": "a calculated one from the Alexandria database"}, "ground_state": {"method": "r²SCAN", "program": "dft", "energy_above_hull_meV_per_atom": 111, "magnetic_order": "none"}, "notes_on_the_results": {"notes": ["On their own k-mesh, these sums have 0.56 states per eV and atom at the Fermi level."]}, "run_times": {"this_property": ["r²SCAN single point with band energies, 3 runs (4 atoms, 8×8×8 k-mesh): from 5 s (bands at 45 k-points) to 61 s (bands at 320 k-points) on 4 vCPUs, summing to 80 s.", "BoltzTraP2, band interpolation and Boltzmann transport, 2 runs (4 atoms, 4 bands): 8 s (45 irreducible k-points) and 9 s (104 irreducible k-points) on 4 vCPUs (AMD EPYC).", "Together these used 6.5 vCPU-minutes."]}}